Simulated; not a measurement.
{"film": "amorphous In₂O₃", "defect": "one H in an oxygen vacancy", "method": "Plane-wave PAW DFT in VASP 6.6.1, with the potentials In_d, Ga_d_GW, Zn, O and H, at 450 eV, in a periodic amorphous cell of about 72 metal atoms, made self-consistent at the one k-point (¼, ¼, ¼). Each run begins with a rough one in PBEsol, which in a charged cell gives a BRMIX warning, as it starts from neutral atoms. Every run is a single point at a structure that r²SCAN relaxed in our DFT code, in a cell that a learned potential had quenched. A defect's structure is a minimum from a search about one site. It needn't be the lowest there, nor its charge the stable one. The cell has one defect for about 100 O, and a uniform background cancels any charge. Its O are matched to the perfect film's by the least movement, which also names any vacant site, and a distance from the defect is from the nearest of that site and its H. r²SCAN and LAK are meta-GGAs, and HSE06 is a screened hybrid. A quadrupole coupling, as NMR sees it, is C_Q = eQV_zz/h, where V_zz is the largest principal value in size of the electric field gradient at the nucleus, with the atoms at rest and no spin. η is that tensor's asymmetry, from 0 to 1, and near 1 the sign of C_Q means little. Q is 2.85783 for ²H, −25.58 for ¹⁷O, 772 for ¹¹⁵In, 107 for ⁷¹Ga and 122 for ⁶⁷Zn, in mb (Pyykkö, Mol. Phys. 116, 1328, 2018), the last good to 8%. The cores are frozen, so their polarisation is left out. The atoms described are any H, any hydroxyl's O, the nearest metal to any H on metal and, where electrons are trapped, the nearby metal or pair of metals whose spheres gain most s electrons in r²SCAN. Beside an H, those must also match the metals that hold the electrons in our DFT code. If that leaves no O or no metal, the most changed one is added, which is that within 4 Å whose 1s level the defect moves most, up or down. In, Ga and Zn count as bonded to O within 2.65, 2.35 and 2.5 Å, and to H within 2.45, 2.2 and 2.25, and H to O within 1.3.", "film's_making": "The film is modelled by 7 cubic, periodic and stoichiometric cells of 180 atoms, with no surface and no hydrogen of their own. A learned potential cooled each from a melt, at 30 K/ps from 1,900 to 700 K, at no pressure. Most compositions were cooled more slowly, but those like this one then tend to crystallise. 5 more of this film's cells were dropped for beginning to crystallise. r²SCAN relaxed the cells to zero pressure, though a cube keeps a shear stress of about 1 GPa, and aged them: it put a vacancy (neutral, and +2) or a proton at each O, or a hydride beside each metal atom, relaxed, undid that and relaxed again, and kept any form that was over 0.04 eV lower with no O–O or metal–metal bond. A wider search can still find lower ones. A sputtered or ALD film isn't made so, and its structure may differ.", "known_errors": "Against PySCF's r²SCAN with all electrons in 11 small molecules, the gradients at In, Ga and Zn were on average 10 to 12% too small with the usual potentials, and 2 to 4% with semicore ones, which free the next s and p shells. With either they were about 4% too small at O, and 3% too large at H. In four cells of amorphous InGaZnO₄, semicore potentials raised In's by 10%, Ga's by 9% and Zn's by 4%. No value here is corrected for that. In five defects' cells with the usual potentials, a cutoff of 600 eV or four k-points moved an element's in r²SCAN by under 1% on average. No larger cell was tried, and no second code has repeated a film.", "lab_check": "Against seven measured couplings of Zn, Ga and O in crystalline oxides and hydroxides, r²SCAN's median miss was 20%, which misses our bar of 15%, LAK's 20% and HSE06's 18%. r²SCAN's were 20 to 26% too small at three Ga, 43% at the one Zn, and up to 17% too large at three O. With semicore potentials, which we tried afterwards, its median miss was 18%. We found none at In or H, or in a film.", "series": "Quadrupole couplings: single H atoms in oxygen vacancies in amorphous In₂O₃", "cell": {"name": "cell 2, site 78", "atoms_with_no_defect": "In72 O108", "side_Å": 13.55, "film's_density_g/cm³": 6.77}, "charge": "−1", "hydrogen_is": "H on metal", "metals_about_the_vacant_site_in_the_perfect_film": "In3", "atoms_within_4_Å_of_the_defect_or_described_below,_by_their_numbers_in_this_cell,_xyz_in_Å": "the vacant site: 2.04 2.97 -1.09; H 179: 0.00 0.00 0.00; In 28: 0.61 2.14 -1.82; In 2: 2.43 4.61 -1.97; In 23: 1.46 -0.71 1.01; O 166: 2.05 1.10 -0.63; In 69: -0.90 -1.07 -1.32; In 64: 2.92 2.28 0.80; O 167: 0.29 -2.58 -0.03; O 102: -2.52 -0.82 0.02; O 75: -0.01 -0.57 2.68; O 116: -1.04 0.74 -2.54; O 170: -0.84 3.04 -0.61; In 38: -1.93 -0.81 2.04; O 119: 4.58 4.40 -1.36; O 111: 4.20 1.68 -2.70; O 128: 3.16 4.14 1.49; O 93: 1.41 1.26 -3.59; O 123: 4.87 1.65 -0.01; O 147: 0.51 -1.92 -2.70; O 130: 3.06 -1.43 -0.16; O 84: 0.88 6.14 -1.42; O 138: 3.12 4.34 -4.03; O 105: 2.47 0.85 2.23; In 35: 3.87 0.06 -1.43; O 125: -2.64 1.25 1.93; In 33: 3.19 2.25 -4.37; O 178: 0.49 2.88 2.14; O 144: 0.10 3.81 -4.01; In 37: -1.51 3.01 1.40; In 18: 5.71 2.65 -1.79; In 68: 2.16 -2.81 -1.55; In 27: 4.88 5.11 0.64", "about_this_form": ["In r²SCAN this form's highest filled level lies over the conduction edge or within 0.3 eV of it, so in a larger cell the band may take its electrons.", "Its H is bonded as at charge +1, and metals nearby trap the two further electrons. Except in Ga-rich films with no In, such forms nearly always lie over their site's form at +1 in HSE06, even with the Fermi level at the conduction edge."], "nuclei": [{"nucleus": "²H of atom 179", "is": "an H on metal", "neighbours_(and_how_many_O_each_metal_has)": "In at 1.92 Å (6 O), In at 1.93 Å (5 O); nearest O at 2.41 and 2.60 Å", "C_Q_MHz": {"r²SCAN": 0.043, "LAK": 0.045, "HSE06": 0.044}, "η": {"r²SCAN": 0.45, "LAK": 0.43, "HSE06": 0.45}}, {"nucleus": "¹⁷O of atom 166", "is": "the most changed O within 4 Å", "neighbours_(and_how_many_O_each_metal_has)": "In at 2.05 Å (4 O), In at 2.14 Å (4 O), In at 2.24 Å (6 O), In at 2.51 Å (6 O)", "from_the_defect_Å": 1.92, "in_the_perfect_film": "In at 2.07 Å (5 O), In at 2.08 Å (6 O), In at 2.14 Å (6 O)", "moved_from_there_Å": 1.76, "in_the_perfect_film_in_r²SCAN": {"C_Q_MHz": 4.7, "η": 0.39}, "C_Q_MHz": {"r²SCAN": 3.9, "LAK": 3.69, "HSE06": 4.01}, "η": {"r²SCAN": 0.33, "LAK": 0.33, "HSE06": 0.39}}, {"nucleus": "¹¹⁵In of atom 23", "is": "the nearest metal to an H on metal", "neighbours": "O at 2.11, 2.21, 2.22, 2.23, 2.45 and 2.51 Å; H at 1.92 Å; nearest metal In at 3.33 Å", "from_the_defect_Å": 1.92, "in_the_perfect_film": "O at 2.08, 2.10, 2.17, 2.20, 2.23 and 2.28 Å; nearest metal In at 3.31 Å", "moved_from_there_Å": 0.12, "in_the_perfect_film_in_r²SCAN": {"C_Q_MHz": 193, "η": 0.42}, "C_Q_MHz": {"r²SCAN": 211, "LAK": 211, "HSE06": 221}, "η": {"r²SCAN": 0.47, "LAK": 0.47, "HSE06": 0.46}}, {"nucleus": "¹¹⁵In of atom 2", "is": "a metal with a share of the trapped electrons", "neighbours": "O at 2.18, 2.25, 2.25 and 2.26 Å; nearest metal In at 3.08 Å", "from_the_defect_Å": 1.91, "in_the_perfect_film": "O at 2.09, 2.10, 2.10, 2.18 and 2.22 Å; nearest metal In at 3.29 Å", "moved_from_there_Å": 0.2, "s_electrons_gained_in_r²SCAN": 0.17, "in_the_perfect_film_in_r²SCAN": {"C_Q_MHz": 222, "η": 0.29}, "C_Q_MHz": {"r²SCAN": 208, "LAK": 216, "HSE06": 223}, "η": {"r²SCAN": 0.87, "LAK": 0.98, "HSE06": 0.91}}, {"nucleus": "¹¹⁵In of atom 28", "is": "a metal with a share of the trapped electrons", "neighbours": "O at 2.09, 2.14, 2.14 and 2.28 Å; nearest metal In at 3.08 Å", "from_the_defect_Å": 1.81, "in_the_perfect_film": "O at 2.07, 2.07, 2.07, 2.16 and 2.19 Å; nearest metal In at 3.15 Å", "moved_from_there_Å": 0.34, "s_electrons_gained_in_r²SCAN": 0.05, "in_the_perfect_film_in_r²SCAN": {"C_Q_MHz": 176, "η": 0.05}, "C_Q_MHz": {"r²SCAN": -219, "LAK": -212, "HSE06": -224}, "η": {"r²SCAN": 0.82, "LAK": 0.81, "HSE06": 0.8}}], "other_atoms_within_4_Å": {"columns": "the atom (and its neighbours), its distance from the defect in Å, C_Q in MHz in the perfect film in r²SCAN, the same here in r²SCAN, LAK and HSE06, and η here in r²SCAN", "rows": ["In 69 (5 O and 1 H, was 6 O) 1.92 246 -146 -145 -149 0.86", "In 64 (4 O, was 5 O) 2.19 300 -369 -365 -393 0.68", "O 167 (In4) 2.60 -3.53 -3.51 -3.29 -3.77 0.34", "O 102 (In3) 2.65 4.57 3.80 3.57 4.03 0.30", "O 75 (In4) 2.74 -2.39 -2.67 -2.50 -2.86 0.39", "O 116 (In3, was In4) 2.84 3.73 4.92 4.59 5.23 0.64", "O 170 (In3) 2.92 4.83 5.26 4.80 5.52 0.53", "In 38 (5 O) 2.92 -220 -241 -240 -257 0.49", "O 119 (In4) 2.93 1.28 -1.04 -1.05 -1.06 0.60", "O 111 (In3) 2.98 5.49 5.38 5.00 5.70 0.22", "O 128 (In3) 3.04 5.14 5.24 4.74 5.63 0.17", "O 93 (In4) 3.09 -1.93 -2.13 -1.98 -2.17 0.32", "O 123 (In4) 3.30 2.70 2.50 2.34 2.69 0.66", "O 147 (In4) 3.35 1.51 2.06 2.03 2.08 0.87", "O 130 (In4, was In3) 3.38 -3.76 -2.34 -2.25 -2.45 0.90", "O 84 (In4, was In3) 3.40 -4.01 -2.76 -2.59 -2.96 0.85", "O 138 (In4) 3.42 2.07 1.52 1.38 1.54 0.56", "O 105 (In4) 3.43 -3.44 1.98 1.88 2.07 0.87", "In 35 (6 O, was 5 O) 3.45 -279 -228 -226 -241 0.71", "O 125 (In4) 3.50 -1.87 -1.96 -1.91 -2.02 0.41", "In 33 (6 O) 3.55 176 201 200 211 0.49", "O 178 (In3, was In4) 3.58 2.70 3.56 3.34 3.78 0.27", "O 144 (In3) 3.62 -3.80 4.10 3.82 4.46 0.97", "In 37 (6 O, was 5 O) 3.65 -206 -158 -158 -168 0.70", "In 18 (5 O) 3.75 -388 -377 -374 -399 0.63", "In 68 (6 O) 3.87 323 320 316 336 0.27", "In 27 (5 O) 3.95 265 227 224 237 0.65"]}, "run_times": ["r²SCAN ground state, with core levels and field gradients, in VASP, 2 runs (180 atoms): 587 to 1,426 s each on 16 vCPUs (AMD EPYC, Intel Xeon).", "LAK ground state, with core levels and field gradients, in VASP (180 atoms): 522 s on 16 vCPUs (AMD EPYC).", "HSE06 ground state, with core levels and field gradients, in VASP (180 atoms): 2,302 s on 16 vCPUs (AMD EPYC)."]}